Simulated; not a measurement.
{"material": "amorphous SiO₂/largely crystalline HfO₂ with an oxide layer of Hg, at 3.6×10¹⁴ cations/cm²", "family": "thinner and thicker dipole layers between amorphous silica and largely crystalline hafnia", "design": {"dopant": "Hg", "codopant": null, "share": 50, "cations": 4}, "added_cations_1e14_per_cm2": {"Hg": 3.63}, "method": "Learned potentials made this structure. NEP89 quenched the two films, and PET-MAD relaxed them, and then, with every mass set to 25 u, melted the middle of the stack at 5000 K, held it at 3200 K for 4.5 ps, cooled it to 1400 K in 9 ps and then to 100 K, and relaxed it. r²SCAN at 500 eV (PAW, Γ point, dipole correction) then relaxed it for up to 12 steps, towards 0.12 eV/Å. Atoms tagged 0 stayed where the potentials put them, and those tagged 2 moved as one body. The undoped stacks' and crystalline oxides' values were calculated beforehand in the DFT code, with the same PAW files. A threshold shift is the vacuum step of a blank, which is the same stack with a layer of HfO₂, less this stack's. The blank's layer has as many cations as this one. What HSE06 adds to the blank is taken from a blank with eight. No cell was tested for whether bonds still join the silica to the hafnia.", "check_against_measurements": "At this dose the method failed its check. With La, Al and Y, mean shifts from the blank were 0.165 V off, where predicting no shift gives 0.166, though the three came out in the measured order. From the stack with no layer, which wasn't the check's zero, they were 0.05 V off. The measured values were interpolated or scaled from other doses, and the other elements and quantities are unchecked at this one. No measured shift was compared for Hg.", "limits": "There is no silicon channel, gate metal or fixed charge, and the layer was put at the interface by hand. The potentials have no explicit long-range electrostatics. PET-MAD's energies favour large dipoles more than r²SCAN's do, so it probably exaggerates differences between layers. The slab's free faces can set its gap. The melt's height is fixed by an assumed volume for each oxide, which the added thickness mostly repeats.", "note": "This is one small glass. Its step scatters from glass to glass by 0.6 to 1.2 V, depending on the layer, so only the mean of many is a prediction. A state's shares are as the DFT code divides it among the atoms, and another division would give other shares.", "zero_of_the_shifts": "The blank only adds HfO₂ to HfO₂, which should shift nothing, yet its vacuum step lies 0.21 ± 0.05 V from that of the stack with no layer, for an unknown cause. So the zero of these shifts is unsure by about that much, and those from the blank were mostly more negative than the measured ones.", "threshold_shift_of_all_cells_V": {"mean": -0.625, "standard_error": 0.087, "cells": 96, "mean_from_the_stack_with_no_layer": -0.365}, "r2SCAN": {"vacuum_step_hafnia_less_silica_eV": -0.784, "slab_gap_eV": 2.972, "highest_filled_state_shares": {"O": 0.89, "Si": 0.01, "Hf": 0.02, "Hg": 0.07}, "lowest_empty_state_shares": {"O": 0.5, "Si": 0.07, "Hf": 0.04, "Hg": 0.39}, "threshold_shift_V": 0.099, "largest_force_left_eV_per_angstrom": 0.086, "dopants": {"Hg": {"effective_coordination_number": 2.51, "oxygen_bond_angstrom": 2.082, "share_of_its_oxygens_on_Si": 0.56, "share_of_its_oxygens_on_Hf": 0.56}}, "Si_O_Si_bridges": 43, "oxygens_on_one_Si": 9, "O_O_bonds": 0}, "structure_from_the_learned_potentials": {"cell_angstrom": [10.5, 10.5, 28.0], "elements": "O O O Si O Si Si Si O O O O O O Si O Si Si O O O O O O Si O Si O O Si Si Si O Si O O O Si Si O O O O O O O O Si O O O Si O Si O O O O O O Si O Si O Si O Si O Si O Si O O O O O O O Hf O O O O O O Hf Hf Hf O Hf O Hf O O Hf O O O O O O O O O O Hf O O Hf O O O O Hf O Hf Hf O O O O Hf O Hf O O Hf O O O Hf Hf O O Hf Hf Hf Hf O Hf Hf O O Hf Hg Hg Hg O Hg O O O", "tags": "10100011111111100111100011000101010111110011101110101110000000100111000011211211212212221111122212121121122211221111222221211221111121222221222111111111", "positions_angstrom": [[4.638, 7.982, 11.439], [4.009, 0.845, 5.957], [2.452, 1.014, 14.378], [4.506, 9.771, 6.072], [3.148, 3.468, 6.424], [2.521, 4.906, 7.02], [3.14, 4.968, 9.967], [8.947, 2.993, 9.423], [4.47, 10.317, 12.75], [8.806, 8.519, 10.13], [10.46, 0.88, 15.135], [6.347, 1.237, 11.676], [1.813, 5.643, 10.577], [5.647, 4.116, 15.194], [5.023, 3.829, 13.736], [4.399, 2.02, 8.317], [7.486, 9.611, 6.263], [4.027, 2.344, 9.844], [3.864, 4.93, 13.41], [3.827, 0.959, 10.626], [8.598, 2.454, 12.725], [7.993, 0.663, 6.122], [10.472, 0.589, 6.506], [8.596, 8.468, 5.849], [5.123, 0.207, 11.27], [6.978, 6.678, 11.084], [9.773, 7.464, 6.404], [3.448, 8.718, 5.36], [9.188, 4.302, 8.534], [4.023, 0.833, 14.001], [3.411, 1.947, 7.019], [8.484, 7.272, 11.16], [0.634, 7.739, 5.515], [1.067, 1.853, 14.476], [2.069, 1.305, 7.677], [0.718, 6.628, 12.778], [9.626, 6.131, 10.805], [10.005, 2.432, 12.029], [0.674, 6.598, 11.141], [7.725, 3.213, 10.407], [2.666, 6.396, 6.312], [0.243, 10.16, 8.902], [0.783, 2.01, 12.806], [2.819, 3.377, 10.138], [0.857, 3.374, 15.028], [9.349, 5.873, 6.332], [5.785, 9.839, 10.04], [9.838, 6.853, 13.689], [0.838, 8.034, 10.38], [8.902, 1.745, 8.4], [5.292, 3.148, 10.375], [9.834, 4.478, 7.045], [4.506, 5.579, 10.576], [6.49, 2.836, 11.38], [10.192, 2.705, 10.49], [1.863, 9.152, 7.2], [10.144, 7.732, 7.981], [6.03, 9.548, 5.49], [9.42, 3.087, 6.24], [0.948, 4.583, 7.194], [9.185, 1.55, 6.8], [3.348, 5.159, 8.378], [5.433, 6.899, 10.537], [7.209, 9.273, 7.826], [2.166, 7.961, 6.086], [6.281, 3.841, 12.654], [10.245, 8.652, 9.33], [9.073, 5.424, 13.966], [1.078, 0.036, 7.562], [4.611, 9.432, 7.669], [5.838, 8.989, 8.624], [5.655, 7.423, 9.012], [1.349, 5.645, 16.717], [4.471, 2.32, 13.586], [2.081, 4.078, 22.587], [6.293, 4.024, 18.974], [6.052, 9.322, 17.16], [4.52, 0.569, 22.637], [10.276, 0.517, 17.164], [8.904, 4.006, 18.738], [2.116, 2.332, 20.631], [1.0, 2.244, 17.288], [2.08, 0.578, 22.584], [7.332, 7.573, 22.588], [0.968, 0.478, 19.017], [5.957, 4.073, 21.114], [0.709, 4.075, 21.112], [8.625, 5.822, 22.212], [1.035, 4.226, 18.912], [7.686, 2.354, 18.538], [8.779, 7.636, 18.668], [2.479, 5.82, 18.444], [3.495, 0.384, 18.386], [4.522, 4.071, 22.638], [5.957, 0.571, 21.115], [9.77, 0.574, 22.64], [3.983, 5.741, 16.975], [2.118, 9.323, 20.63], [8.993, 2.504, 16.748], [9.773, 4.073, 22.637], [1.049, 9.354, 16.965], [1.004, 7.488, 18.862], [10.088, 2.326, 20.822], [6.397, 2.275, 16.996], [9.292, 5.797, 17.012], [8.624, 9.321, 22.213], [10.094, 9.326, 20.824], [4.84, 2.321, 20.824], [7.604, 9.369, 18.497], [4.747, 0.207, 15.279], [7.367, 5.824, 20.628], [10.092, 5.824, 20.818], [5.601, 7.319, 15.2], [5.112, 4.039, 17.263], [6.279, 7.518, 18.997], [10.426, 4.067, 17.196], [8.622, 2.323, 22.215], [4.842, 9.32, 20.822], [7.368, 9.318, 20.631], [7.332, 4.075, 22.584], [2.082, 7.572, 22.581], [5.108, 0.717, 17.165], [2.118, 5.82, 20.625], [10.173, 7.694, 17.064], [10.206, 7.592, 15.046], [4.842, 5.821, 20.822], [0.706, 0.577, 21.114], [6.259, 0.618, 18.997], [3.862, 2.419, 16.958], [3.536, 7.79, 18.282], [2.213, 9.303, 18.573], [2.504, 2.298, 18.527], [9.774, 7.572, 22.634], [8.782, 0.641, 18.615], [0.709, 7.572, 21.109], [5.96, 7.571, 21.115], [3.373, 5.82, 22.21], [3.372, 2.323, 22.213], [4.522, 7.57, 22.638], [7.877, 5.798, 18.586], [3.373, 9.32, 22.212], [7.366, 2.322, 20.632], [7.329, 0.572, 22.584], [5.252, 7.393, 17.23], [8.487, 2.573, 14.783], [7.272, 6.006, 14.775], [2.459, 5.196, 14.906], [8.974, 9.358, 16.9], [4.931, 7.73, 13.384], [6.545, 5.763, 17.108], [3.557, 4.082, 18.78], [8.818, 7.729, 12.697]]}, "structure_after_r2SCAN": {"cell_angstrom": [10.5, 10.5, 28.0], "elements": "O O O Si O Si Si Si O O O O O O Si O Si Si O O O O O O Si O Si O O Si Si Si O Si O O O Si Si O O O O O O O O Si O O O Si O Si O O O O O O Si O Si O Si O Si O Si O Si O O O O O O O Hf O O O O O O Hf Hf Hf O Hf O Hf O O Hf O O O O O O O O O O Hf O O Hf O O O O Hf O Hf Hf O O O O Hf O Hf O O Hf O O O Hf Hf O O Hf Hf Hf Hf O Hf Hf O O Hf Hg Hg Hg O Hg O O O", "tags": "10100011111111100111100011000101010111110011101110101110000000100111000011211211212212221111122212121121122211221111222221211221111121222221222111111111", "positions_angstrom": [[5.059, 7.761, 11.612], [4.009, 0.845, 5.957], [2.945, 0.796, 14.336], [4.506, 9.771, 6.072], [3.148, 3.468, 6.424], [2.521, 4.906, 7.02], [3.353, 4.936, 9.968], [9.143, 2.966, 9.446], [4.854, 10.107, 12.752], [9.012, 8.482, 10.263], [11.029, 0.483, 15.097], [6.631, 1.137, 11.619], [2.1, 5.651, 10.638], [6.211, 3.82, 15.219], [5.475, 3.526, 13.817], [4.399, 2.02, 8.317], [7.486, 9.611, 6.263], [4.233, 2.306, 9.882], [4.246, 4.527, 13.474], [4.053, 0.97, 10.75], [8.995, 2.134, 12.78], [7.993, 0.663, 6.122], [10.472, 0.589, 6.506], [8.596, 8.468, 5.849], [5.355, 0.154, 11.302], [7.274, 6.498, 10.884], [9.773, 7.464, 6.404], [3.448, 8.718, 5.36], [9.188, 4.302, 8.534], [4.512, 0.507, 14.091], [3.411, 1.947, 7.019], [8.728, 7.131, 11.173], [0.634, 7.739, 5.515], [1.535, 1.567, 14.441], [2.069, 1.305, 7.677], [1.039, 6.837, 12.671], [9.941, 6.102, 10.749], [10.365, 2.269, 12.024], [0.96, 6.655, 11.067], [8.044, 3.197, 10.545], [2.666, 6.396, 6.312], [0.243, 10.16, 8.902], [1.166, 1.852, 12.789], [3.071, 3.362, 10.232], [1.324, 3.042, 15.102], [9.349, 5.873, 6.332], [5.857, 9.779, 10.038], [10.201, 6.663, 13.617], [1.088, 8.029, 10.201], [8.902, 1.745, 8.4], [5.606, 3.025, 10.253], [9.834, 4.478, 7.045], [4.778, 5.458, 10.487], [6.743, 2.73, 11.336], [10.439, 2.599, 10.463], [1.863, 9.152, 7.2], [10.144, 7.732, 7.981], [6.03, 9.548, 5.49], [9.42, 3.087, 6.24], [0.948, 4.583, 7.194], [9.185, 1.55, 6.8], [3.348, 5.159, 8.378], [5.696, 6.782, 10.508], [7.209, 9.273, 7.826], [2.166, 7.961, 6.086], [6.584, 3.69, 12.626], [10.349, 8.63, 9.327], [9.724, 5.102, 13.692], [1.078, 0.036, 7.562], [4.611, 9.432, 7.669], [5.838, 8.989, 8.624], [5.655, 7.423, 9.012], [2.023, 5.379, 16.76], [5.104, 1.969, 13.795], [2.947, 3.604, 22.592], [7.109, 3.561, 18.979], [6.833, 8.886, 17.143], [5.386, 0.094, 22.642], [11.039, 0.043, 17.148], [9.705, 3.524, 18.756], [2.982, 1.857, 20.635], [1.778, 1.762, 17.237], [2.946, 0.103, 22.588], [8.199, 7.098, 22.593], [1.789, 0.03, 19.004], [6.824, 3.598, 21.119], [1.576, 3.6, 21.116], [9.492, 5.347, 22.216], [1.858, 3.754, 18.862], [8.465, 1.875, 18.533], [9.593, 7.149, 18.638], [3.26, 5.384, 18.481], [4.29, -0.086, 18.384], [5.389, 3.596, 22.643], [6.824, 0.096, 21.12], [10.637, 0.099, 22.644], [4.73, 5.294, 17.032], [2.984, 8.848, 20.634], [9.717, 2.032, 16.773], [10.64, 3.598, 22.642], [1.799, 8.862, 16.949], [1.829, 7.03, 18.914], [10.955, 1.851, 20.826], [7.151, 1.821, 16.955], [10.011, 5.286, 16.973], [9.49, 8.846, 22.218], [10.96, 8.852, 20.829], [5.707, 1.846, 20.829], [8.394, 8.906, 18.488], [5.19, -0.261, 15.322], [8.234, 5.349, 20.633], [10.958, 5.349, 20.823], [6.369, 6.898, 15.206], [5.842, 3.582, 17.33], [7.105, 7.044, 18.969], [11.162, 3.585, 17.184], [9.489, 1.848, 22.219], [5.709, 8.845, 20.826], [8.235, 8.843, 20.635], [8.198, 3.6, 22.589], [2.948, 7.097, 22.586], [5.862, 0.244, 17.15], [2.985, 5.345, 20.63], [10.911, 7.205, 17.035], [10.579, 7.226, 15.053], [5.709, 5.346, 20.826], [1.573, 0.102, 21.119], [7.07, 0.168, 18.981], [4.622, 1.969, 16.977], [4.337, 7.375, 18.25], [2.989, 8.835, 18.566], [3.263, 1.826, 18.513], [10.64, 7.096, 22.639], [9.601, 0.188, 18.634], [1.576, 7.098, 21.114], [6.827, 7.096, 21.119], [4.24, 5.346, 22.215], [4.239, 1.848, 22.218], [5.389, 7.096, 22.643], [8.657, 5.314, 18.575], [4.24, 8.845, 22.217], [8.232, 1.847, 20.636], [8.196, 0.097, 22.589], [6.035, 6.945, 17.194], [9.056, 2.066, 14.842], [7.999, 5.19, 14.842], [3.029, 4.968, 15.006], [9.728, 8.92, 16.923], [5.646, 7.402, 13.465], [7.311, 5.277, 17.086], [4.354, 3.618, 18.817], [8.976, 7.447, 12.763]]}, "run_times": ["melt and quench of 2 cells with the learned potential PET-MAD, 64 runs (152 atoms): 1,968 to 5,319 s each on 4 vCPUs (AMD EPYC, Intel Xeon).", "r²SCAN relaxation, 122 runs (152 atoms): 125 to 1,780 s each on 16 vCPUs (AMD EPYC, Intel Xeon).", "HSE06 single point, 4 runs (152 atoms): 335 to 426 s each on 16 vCPUs (AMD EPYC)."]}